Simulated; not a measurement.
{"formula": "YMn2GeC", "space_group": "Cmcm", "property": "magnetic moments under pressure", "method": {"name": "r²SCAN, from cells of slightly less and more volume with the shape and atoms relaxed, at 0 K", "program": "dft", "known_error": "In our tests of r²SCAN on three strongly magnetic metals, the net moment's fall with pressure was within 12% of the measured one in two of them, but three times too small in YFe₂, and in 29 crystals whose d ln m/d ln V was 1 or more, another meta-GGA found no magnetic order in half, and typically differed by a factor of two in the rest."}, "notes": ["r²SCAN can give V, Cr or Mn moments that are too large, or that the real metal lacks, and may then make it far too soft. In one test, on ten metals in which a third or more of the atoms were of those elements and had at least 1 μB, three bulk moduli were 24 to 43% below the measured ones, and the rest within 18%.", "The remaining notes are on the crystal's structure and ground state.", "r²SCAN can give a metal moments that are too large, or that the real one lacks, and can choose the wrong order."], "structure": {"cell": {"a": 3.693, "b": 11.115, "c": 7.325}, "sites": [["Y", "4c", 0, 0.4616, 0.25], ["Mn", "8f", 0, 0.1644, 0.0546], ["Ge", "4c", 0, 0.739, 0.25], ["C", "4a", 0, 0, 0]], "relaxed_in": "r²SCAN", "starting_structure": "a calculated one, made by putting other elements into a structure from the Materials Project or the Crystallography Open Database and relaxing it with the learned potential PET-OMat"}, "values": {"log_moment_slope_with_log_volume": 1.61, "hydrostatic_bulk_modulus_GPa": 95.4}, "ground_state": {"method": "r²SCAN", "program": "dft", "energy_above_hull_meV_per_atom": 33, "magnetic_order": "antiferromagnetic"}, "notes_on_the_results": {"notes": ["With 2% less and more volume (steps of 0.02 in ln V), and the shape and atoms relaxed, in the same magnetic order, the pressure changes by +2.01 and −1.81 GPa, which is a bulk modulus of 95.4 GPa. Each 1% of volume changes a by 0.21%, b by 0.45% and c by 0.34%.", "The integral of the spin density's size, which is 1.33 μB per atom, changes by −3.25% when squeezed and by +3.17% when stretched, so d ln m/d ln V is 1.61."]}, "run_times": {"this_property": ["r²SCAN relaxation in a fixed cell, 6 runs (10 atoms, 600 k-points, spin-polarised): from 34 s (2 steps) to 86 s (5 steps) on 16 vCPUs (AMD EPYC), summing to 4.9 min."]}}